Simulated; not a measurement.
{"formula": "Fe8Si", "space_group": "I4/mmm", "property": "magnetic moments under pressure", "method": {"name": "r²SCAN, from cells of slightly less and more volume with the shape and atoms relaxed, at 0 K", "program": "dft", "known_error": "In our tests of r²SCAN on three strongly magnetic metals, the net moment's fall with pressure was within 12% of the measured one in two of them, but three times too small in YFe₂, and in 29 crystals whose d ln m/d ln V was 1 or more, another meta-GGA found no magnetic order in half, and typically differed by a factor of two in the rest."}, "notes": ["The remaining notes are on the crystal's structure and ground state.", "r²SCAN puts the magnetic metals Cr, Fe and Co too low in energy beside many of their compounds, so one that has been made can seem unstable, most of all where that element is among its competing phases.", "r²SCAN can give a metal moments that are too large, or that the real one lacks, and can choose the wrong order."], "caution": "Some of these results are doubtful; see the notes after them.", "values": {"log_moment_slope_with_log_volume": 0.67, "hydrostatic_bulk_modulus_GPa": 166}, "structure": {"cell": {"a": 7.33, "c": 3.929}, "sites": [["Fe", "8h", 0.3365, 0.3365, 0], ["Fe", "8i", 0.3289, 0, 0], ["Si", "2a", 0, 0, 0]], "relaxed_in": "r²SCAN", "starting_structure": "a calculated one from the Alexandria database"}, "ground_state": {"method": "r²SCAN", "program": "dft", "energy_above_hull_meV_per_atom": 80, "magnetic_order": "ferromagnetic"}, "notes_on_the_results": {"notes": ["With 2% less and more volume (steps of 0.02 in ln V), and the shape and atoms relaxed, in the same magnetic order, the pressure changes by +3.64 and −2.99 GPa, which is a bulk modulus of 166 GPa. Each 1% of volume changes a by 0.30% and c by 0.40%.", "The integral of the spin density's size, which is 2.53 μB per atom, changes by −1.20% when squeezed and by +1.50% when stretched, so d ln m/d ln V is 0.67. The net moment changes by −0.214 and +0.308 μB per formula unit.", "In this method a strain lowers the structure's energy, so it is mechanically unstable, and these results are for it with its symmetry kept.", "The remaining notes are on the crystal's structure and ground state.", "The crystal lies 80 meV per atom above another structure of this formula, one from our own calculations in space group C2/m."]}, "run_times": {"this_property": ["r²SCAN relaxation in a fixed cell, 7 runs (9 atoms, 1,029 k-points, spin-polarised): from 11 s (1 step) to 20 s (3 steps) on 16 vCPUs (AMD EPYC), summing to 1.9 min."]}}